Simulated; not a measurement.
{"formula": "TmAcWO6", "space_group": "P312", "property": "point defect", "of": {"defect": "O vacancy"}, "method": {"name": "DD-RSH-CAM supercell at one k-point, with the atoms held where r²SCAN left them after a search in PBEsol, and corrected for its size", "program": "VASP 6.6.1, with our DFT code for the band gap and the permittivities, and pydefect 0.10.1 for the correction", "known_error": "Seven anion vacancies' levels were 0.2 eV from measured ones on average."}, "notes": ["Charges from +2 to 0 were calculated, in a supercell of 54 atoms whose images lie 9.5 Å apart. There, at one mean-value k-point, away from Γ, VASP relaxed six defect structures with PBEsol, and then, with r²SCAN, the best at each charge that the defect held. A relaxation stops, often at its first step in the second functional, once it is predicted to gain under 4 meV more in the first or 8 meV in the second, and that gain is counted. One that runs out of steps may have up to 50 meV left. The size correction (after Kumagai and Oba) uses a static permittivity of 22 to 23 by axis.", "The remaining notes are on the crystal's structure and ground state.", "Tm is calculated as trivalent, with its 4f electrons held in the core, so their moment and levels are left out. Its PAW file is pslibrary's, regenerated with an added f projector that was set by agreement with VASP.", "Tm's empty 4f level may really lie below the conduction band, and narrow the gap.", "The gap in r²SCAN is usually too narrow, unless a real 4f level lies inside it.", "With spin–orbit coupling a gap in r²SCAN is usually too narrow, so it needn't be nearer the real one than the gap without.", "The ground state's values with spin–orbit coupling are our DFT code's without it, plus the changes that VASP finds in r²SCAN, since our DFT code can't add it with our PAW files that hold 4f electrons in the core."], "caution": "Some of these results are doubtful; see the notes after them.", "structure": {"cell": {"a": 5.498, "c": 5.224}, "sites": [["Tm", "1a", 0, 0, 0], ["Ac", "1d", "1/3", "2/3", 0.5], ["W", "1e", "2/3", "1/3", 0], ["O", "6l", 0.3692, 0.0546, 0.7906]], "relaxed_in": "r²SCAN", "starting_structure": "a calculated one from the Alexandria database"}, "values": {"host_band_gap_eV": 6.04, "stable_charges": [2, 1, 0], "further_charges_may_be_stable": true, "transition_levels": [{"charges": "+2/+1", "above_valence_band_eV": 4.51, "below_conduction_band_eV": 1.53}, {"charges": "+1/0", "above_valence_band_eV": 4.78, "below_conduction_band_eV": 1.26}]}, "ground_state": {"method": "r²SCAN", "program": "our DFT code", "energy_above_hull_meV_per_atom": 65, "magnetic_order_without_4f_moments": "none"}, "notes_on_the_results": {"notes": ["VASP then ran DD-RSH-CAM on three of the defect's structures and on the perfect cell, with the atoms held. Those are the states that were stable in r²SCAN or might become so, and the hybrid hasn't tested any other charge. The valence-band top is the perfect cell's highest level, moved by r²SCAN's step from its k-point to the true top, and the gap of 6.0 eV is DD-RSH-CAM's by our DFT code. These values leave out spin–orbit coupling, which narrows the ground state's gap by 0.13 eV. The 4f electrons of Tm are held in the core, so any band edge, level or trapping that they would bring is left out. DD-RSH-CAM's share of exact exchange falls from 100% at short range to 25% at long range, which is the inverse of the crystal's electronic permittivity, and is half way between at 0.3 Å. Where a band edge is made of d levels whose shell isn't full, DD-RSH-CAM's gap can be far too wide: by 1 to 3 eV in the monoxides from MnO to NiO (Liu et al., 2020, J. Phys.: Condens. Matter 32, 015502). In our tests it is 0.7 eV too wide in TiO₂, whose shell is empty, and in LiCoO₂, whose cobalt has no moment, it is 6.5 eV where HSE06 gives 4.2.", "As the Fermi level rises through the gap, the defect's charge goes from +2 to +1, then 0. (+2/+1) lies 4.51 eV above the valence-band top and 1.53 eV below the conduction-band bottom. (+1/0) lies 4.78 eV above the valence-band top and 1.26 eV below the conduction-band bottom. No negative state was found to be stable in the gap.", "Counting from the valence-band top, the study from r²SCAN's energies, in HSE06's gap of 4.7 eV, has (+2/+1) at 3.48 eV; (+1/0) at 3.78 eV. That puts (+2/+1) 1.20 eV and (+1/0) 0.89 eV below HSE06's conduction-band bottom.", "At a charge of +2, its nearest W (at first 1.93 Å away) moves about 0.4 Å outwards, and its nearest Tm (at first 2.19 Å away) moves about 0.25 Å outwards. At a charge of +1, with one unpaired electron and 60% of the atoms' spin on one W, its nearest W (at first 1.93 Å away) moves about 0.2 Å outwards, and its nearest Tm (at first 2.19 Å away) moves about 0.05 Å outwards. At a charge of 0, its nearest W (at first 1.93 Å away) moves about 0.1 Å outwards, and its nearest Tm (at first 2.19 Å away) moves about 0.05 Å inwards.", "At a charge of +1, DD-RSH-CAM leaves a force of 1.1 eV/Å, net of any in the perfect cell, on an atom, so that state might gain up to some tenths of an eV by relaxing.", "No run was made at a negative charge, since the search stops where PBEsol shows no level of the defect's own for more electrons, so such a state isn't ruled out.", "The remaining notes are on the crystal's structure and ground state.", "The ground state's band edges weren't searched for again with spin–orbit coupling, so its gap with that may be too wide."]}, "run_times": {"this_property": ["Our DFT code, r²SCAN DFPT permittivity and Born charges with their ground state (9 atoms, 81 k-points, 160-point k-mesh for the field's response in a reduced basis, 432-point k-mesh for the sum of the electric susceptibility): 6.9 min on 4 vCPUs (Intel Xeon).", "Our DFT code, RPA@r²SCAN dielectric matrix at one q-point with its ground state (9 atoms, 3 k-points, 1,228 empty bands, 150 eV screening cutoff): 13 s on 16 vCPUs (Intel Xeon).", "Our DFT code, DD-RSH-CAM single point (9 atoms, 4×4×4 k-mesh): 65 s on 16 vCPUs (Intel Xeon).", "Our DFT code, DD-RSH-CAM's screened stand-in single point with band energies (9 atoms, 4×4×4 k-mesh, bands at 1 k-point): 60 s on 16 vCPUs (Intel Xeon).", "Our DFT code, r²SCAN single point (9 atoms, 81 k-points): 8 s on 4 vCPUs (Intel Xeon).", "Our DFT code, HSE06 single point with band energies (9 atoms, 4×4×4 k-mesh, bands at 1 k-point): 1.9 min on 16 vCPUs (Intel Xeon).", "Our DFT code, r²SCAN single point with band energies (9 atoms, 150 k-points, bands at 4 k-points): 15 s on 4 vCPUs (Intel Xeon).", "Our DFT code, r²SCAN DFPT Γ-point phonons, permittivity and Born charges with their ground state (9 atoms, 81 k-points, 160-point k-mesh for the field's response in a reduced basis, 432-point k-mesh for the sum of the electric susceptibility): 3.6 min on 16 vCPUs (Intel Xeon).", "pydefect, finite-size charge corrections, 8 runs: 2 to 3 s each on 4 vCPUs, summing to 17 s.", "Its runs, timed or not, include those on the perfect crystal, and the semilocal search for the defect's structures."]}}